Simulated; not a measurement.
{"formula": "C18H16F4N2", "space_group": "P-1", "property": "electric field gradients and quadrupole couplings", "method": {"name": "r²SCAN+rVV10", "program": "dft", "known_error": "In our tests on 74 crystals, 83 quadrupole couplings of various elements lay typically 10% from the measured ones, and within 25% four times in five, though small ones can be far off."}, "notes": ["The gradients are for atoms at rest. Vzz is the tensor's principal value of largest size. A coupling is the size of eQVzz/h, for the isotope's tabulated quadrupole moment Q (Stone, IAEA, INDC(NDS)-0833, 2021). A site's number counts its element's sites in the structure's order.", "Our tests had no ²H, and no ¹⁴N in a molecule. Where water or a CH₃, NH₃ or NH₄ group turns, a measured coupling is an average, and can be far smaller.", "The remaining notes are on the crystal's structure and ground state.", "In a crystal of molecules, the gap in r²SCAN+rVV10 was typically 35 to 45% narrower than by G₀W₀ in our tests."], "caution": "Some of these results are doubtful; see the notes after them.", "structure": {"cell": {"a": 6.184, "b": 8.67, "c": 14.635, "alpha": 105.69, "beta": 93.15, "gamma": 91.42}, "sites": [["C", "2i", 0.0147, 0.0129, 0.4513], ["C", "2i", 0.0257, 0.8561, 0.3734], ["C", "2i", 0.0286, 0.5562, 0.0491], ["C", "2i", 0.1554, 0.4322, 0.8844], ["C", "2i", 0.1856, 0.3666, 0.6239], ["C", "2i", 0.2576, 0.9877, 0.0994], ["C", "2i", 0.2626, 0.4171, 0.2942], ["C", "2i", 0.2762, 0.298, 0.3415], ["C", "2i", 0.3379, 0.8913, 0.8196], ["C", "2i", 0.3495, 0.1242, 0.0841], ["C", "2i", 0.3719, 0.6007, 0.5937], ["C", "2i", 0.3725, 0.6578, 0.894], ["C", "2i", 0.3757, 0.4756, 0.6373], ["C", "2i", 0.3745, 0.9113, 0.157], ["C", "2i", 0.4219, 0.0288, 0.8019], ["C", "2i", 0.4348, 0.5268, 0.3062], ["C", "2i", 0.4468, 0.808, 0.8767], ["C", "2i", 0.4604, 0.2877, 0.3979], ["H", "2i", 0.0405, 0.4091, 0.5938], ["H", "2i", 0.0676, 0.676, 0.0425], ["H", "2i", 0.065, 0.8841, 0.3073], ["H", "2i", 0.1179, 0.9178, 0.5677], ["H", "2i", 0.1117, 0.3407, 0.8177], ["H", "2i", 0.1572, 0.7851, 0.3926], ["H", "2i", 0.0985, 0.9437, 0.0667], ["H", "2i", 0.122, 0.4225, 0.2473], ["H", "2i", 0.1732, 0.5158, 0.0812], ["H", "2i", 0.1647, 0.0837, 0.4539], ["H", "2i", 0.1424, 0.2117, 0.3331], ["H", "2i", 0.3026, 0.3937, 0.9166], ["H", "2i", 0.3069, 0.8038, 0.1702], ["H", "2i", 0.3325, 0.0866, 0.7553], ["H", "2i", 0.489, 0.609, 0.9371], ["H", "2i", 0.4765, 0.1955, 0.4348], ["N", "2i", 0.1815, 0.2328, 0.6444], ["N", "2i", 0.1933, 0.5825, 0.8613], ["F", "2i", 0.1423, 0.834, 0.7785], ["F", "2i", 0.1933, 0.6117, 0.5392], ["F", "2i", 0.2356, 0.1973, 0.0277], ["F", "2i", 0.422, 0.6386, 0.2582]], "relaxed_in": "r²SCAN+rVV10", "starting_structure": "a measured one from the Crystallography Open Database"}, "values": {"sites": {"C1": {"Vzz_1e21_V_per_m2": 0.51, "asymmetry": 0.96}, "C2": {"Vzz_1e21_V_per_m2": 2.06, "asymmetry": 0.28}, "C3": {"Vzz_1e21_V_per_m2": -0.56, "asymmetry": 0.88}, "C4": {"Vzz_1e21_V_per_m2": 2.18, "asymmetry": 0.3}, "C5": {"Vzz_1e21_V_per_m2": 3.19, "asymmetry": 0.21}, "C6": {"Vzz_1e21_V_per_m2": 1.95, "asymmetry": 0.28}, "C7": {"Vzz_1e21_V_per_m2": 2.22, "asymmetry": 0.32}, "C8": {"Vzz_1e21_V_per_m2": 3.33, "asymmetry": 0.06}, "C9": {"Vzz_1e21_V_per_m2": -4.22, "asymmetry": 0.79}, "C10": {"Vzz_1e21_V_per_m2": -4.36, "asymmetry": 0.84}, "C11": {"Vzz_1e21_V_per_m2": -4.36, "asymmetry": 0.82}, "C12": {"Vzz_1e21_V_per_m2": 2.9, "asymmetry": 0.11}, "C13": {"Vzz_1e21_V_per_m2": 1.27, "asymmetry": 0.12}, "C14": {"Vzz_1e21_V_per_m2": 3.31, "asymmetry": 0.04}, "C15": {"Vzz_1e21_V_per_m2": 2.22, "asymmetry": 0.28}, "C16": {"Vzz_1e21_V_per_m2": -4.24, "asymmetry": 0.82}, "C17": {"Vzz_1e21_V_per_m2": 1.24, "asymmetry": 0.12}, "C18": {"Vzz_1e21_V_per_m2": 1.85, "asymmetry": 0.35}, "H1": {"Vzz_1e21_V_per_m2": 2.6, "asymmetry": 0.08, "isotope": "2H", "quadrupole_coupling_size_MHz": 0.179, "highest_NQR_line_MHz": 0.138}, "H2": {"Vzz_1e21_V_per_m2": 2.79, "asymmetry": 0.02, "isotope": "2H", "quadrupole_coupling_size_MHz": 0.193, "highest_NQR_line_MHz": 0.146}, "H3": {"Vzz_1e21_V_per_m2": 2.68, "asymmetry": 0.05, "isotope": "2H", "quadrupole_coupling_size_MHz": 0.185, "highest_NQR_line_MHz": 0.141}, "H4": {"Vzz_1e21_V_per_m2": 2.73, "asymmetry": 0.03, "isotope": "2H", "quadrupole_coupling_size_MHz": 0.188, "highest_NQR_line_MHz": 0.143}, "H5": {"Vzz_1e21_V_per_m2": 2.71, "asymmetry": 0.05, "isotope": "2H", "quadrupole_coupling_size_MHz": 0.187, "highest_NQR_line_MHz": 0.143}, "H6": {"Vzz_1e21_V_per_m2": 2.59, "asymmetry": 0.06, "isotope": "2H", "quadrupole_coupling_size_MHz": 0.179, "highest_NQR_line_MHz": 0.137}, "H7": {"Vzz_1e21_V_per_m2": 2.88, "asymmetry": 0.08, "isotope": "2H", "quadrupole_coupling_size_MHz": 0.199, "highest_NQR_line_MHz": 0.153}, "H8": {"Vzz_1e21_V_per_m2": 2.66, "asymmetry": 0.07, "isotope": "2H", "quadrupole_coupling_size_MHz": 0.184, "highest_NQR_line_MHz": 0.141}, "H9": {"Vzz_1e21_V_per_m2": 2.73, "asymmetry": 0.03, "isotope": "2H", "quadrupole_coupling_size_MHz": 0.188, "highest_NQR_line_MHz": 0.143}, "H10": {"Vzz_1e21_V_per_m2": 2.8, "asymmetry": 0.02, "isotope": "2H", "quadrupole_coupling_size_MHz": 0.193, "highest_NQR_line_MHz": 0.146}, "H11": {"Vzz_1e21_V_per_m2": 2.9, "asymmetry": 0.06, "isotope": "2H", "quadrupole_coupling_size_MHz": 0.2, "highest_NQR_line_MHz": 0.153}, "H12": {"Vzz_1e21_V_per_m2": 2.58, "asymmetry": 0.06, "isotope": "2H", "quadrupole_coupling_size_MHz": 0.178, "highest_NQR_line_MHz": 0.136}, "H13": {"Vzz_1e21_V_per_m2": 2.89, "asymmetry": 0.05, "isotope": "2H", "quadrupole_coupling_size_MHz": 0.2, "highest_NQR_line_MHz": 0.152}, "H14": {"Vzz_1e21_V_per_m2": 2.73, "asymmetry": 0.07, "isotope": "2H", "quadrupole_coupling_size_MHz": 0.189, "highest_NQR_line_MHz": 0.145}, "H15": {"Vzz_1e21_V_per_m2": 2.59, "asymmetry": 0.08, "isotope": "2H", "quadrupole_coupling_size_MHz": 0.179, "highest_NQR_line_MHz": 0.138}, "H16": {"Vzz_1e21_V_per_m2": 2.92, "asymmetry": 0.08, "isotope": "2H", "quadrupole_coupling_size_MHz": 0.202, "highest_NQR_line_MHz": 0.155}, "N1": {"Vzz_1e21_V_per_m2": -9.48, "asymmetry": 0.31, "Vzz_axis": "at 51° to its shortest bond (to C)", "isotope": "14N", "quadrupole_coupling_size_MHz": 4.68, "highest_NQR_line_MHz": 3.87}, "N2": {"Vzz_1e21_V_per_m2": -9.54, "asymmetry": 0.34, "Vzz_axis": "at 51° to its shortest bond (to C)", "isotope": "14N", "quadrupole_coupling_size_MHz": 4.72, "highest_NQR_line_MHz": 3.94}, "F1": {"Vzz_1e21_V_per_m2": 27.4, "asymmetry": 0.24}, "F2": {"Vzz_1e21_V_per_m2": 27.3, "asymmetry": 0.19}, "F3": {"Vzz_1e21_V_per_m2": 27.3, "asymmetry": 0.17}, "F4": {"Vzz_1e21_V_per_m2": 27.4, "asymmetry": 0.24}}}, "ground_state": {"method": "r²SCAN+rVV10", "program": "dft", "energy_above_hull_meV_per_atom": 304, "magnetic_order": "none"}, "notes_on_the_results": {"notes": ["By Löwdin's projections, N1's p orbital along the axis of Vzz holds 1.60 electrons, and the two across it 1.13 each on average; N2's p orbital along the axis of Vzz holds 1.60 electrons, and the two across it 1.13 each on average. These counts move charge from anions to cations, so they compare only between sites with like neighbours, and to about 0.03 electron. In our tests such counts followed large changes of a gradient, but not always those of about 10%.", "Where the asymmetry is near 1, Vzz's sign and axis say little.", "The remaining notes are on the crystal's structure and ground state.", "Its volume ends 6% smaller than in the measured structure from which it began. The calculation leaves out thermal and zero-point expansion."]}, "run_times": {"this_property": ["r²SCAN+rVV10 single point with electric field gradients (80 atoms, 64 k-points): 85 s on 16 vCPUs (Intel Xeon).", "r²SCAN+rVV10 single point (80 atoms, 64 k-points): 2.4 min on 16 vCPUs (Intel Xeon).", "Together these used 61 vCPU-minutes."]}}